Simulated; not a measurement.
{"formula": "NiScS2", "space_group": "P3m1", "property": "magnetic ground state among collinear orders", "method": {"name": "r²SCAN", "program": "dft", "known_error": "On metals of V to Ni other than oxides and halides in our tests, it told rightly whether a magnet has a net moment or is an antiferromagnet in 82 of 96, made strong magnets' net moments 14% too large on average, and gave moments to 13 of 22 that have no magnetic order. Its competing phases and elements may have used any of our builds. Put on one zero, their energies agreed within 0.13 meV per atom in nine of ten, but about one magnetic run in fifty ended in another state."}, "notes": ["The moments are spins alone, and a site's is that within a sphere whose radius is about 0.4 of its atom's shortest bond.", "A label such as S1 counts that element's sites, in the structure's order.", "Moments that are too large can reverse the polarisation's sign, as they do in iron.", "In our tests r²SCAN made most magnetic metals' net moments too large, a few by over half. A weak moment can be several times too large, and even a large one may not be real.", "Without a U, r²SCAN can turn an insulating sulfide or selenide with moments into a metal, as r²SCAN did GaV₄S₈ in our tests, though most such metals had no gap in HSE06 either."], "caution": "Some of these results are doubtful; see the notes after them.", "structure": {"cell": {"a": 3.689, "c": 5.828}, "sites": [["Ni", "1a", 0, 0, 0], ["Sc", "1b", "1/3", "2/3", 0.3758], ["S", "1a", 0, 0, 0.612], ["S", "1c", "2/3", "1/3", 0.1003]], "relaxed_in": "r²SCAN", "starting_structure": "a calculated one from the Alexandria database"}, "values": {"magnetic_order": "ferromagnetic", "kind_of_order_is_decided_in_this_method": true, "net_moment_μB_per_formula_unit": 0.81, "magnetisation_T": 0.14, "site_moments_μB": {"Ni": 0.66, "S1": 0.04, "S2": 0.07}, "spin_polarisation_at_fermi_level_percent": -58, "list_of_orders": [{"order": "parallel spins", "energy_meV_per_magnetic_atom": 0}, {"order": "spins opposed in none of the Ni–Ni pairs at 3.69 Å, all at 5.83 Å and none at 6.39 Å", "energy_meV_per_magnetic_atom": 7.1}, {"order": "spins opposed in 1/3 of the Ni–Ni pairs at 3.69 Å, none at 5.83 Å and 2/3 at 6.39 Å (0.5 μB on Ni)", "energy_meV_per_magnetic_atom": 8.6}, {"order": "spins opposed in 2/3 of the Ni–Ni pairs at 3.69 Å, none at 5.83 Å and 2/3 at 6.39 Å (0.3 μB on Ni)", "energy_meV_per_magnetic_atom": 20}]}, "ground_state": {"method": "r²SCAN", "program": "dft", "energy_above_hull_meV_per_atom": 80}, "notes_on_the_results": {"notes": ["By their coarse meshes of k-points, the list's energies can be several meV off.", "The polarisation is averaged over about 0.1 eV, and is negative since it favours the minority spin.", "This is the lowest state found from 12 collinear starts. The list's distances and energies, per Ni, are from rougher runs with fewer k-points, on the structure relaxed from parallel spins. With the two compared states relaxed and with the full k-points, the best other state lies 8.6 meV per Ni higher. The list leaves out further states, from +21 up."]}}